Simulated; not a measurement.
{"formula": "Cu3PS4", "space_group": "I-42m", "property": "electric field gradients and quadrupole couplings", "method": {"name": "r²SCAN", "program": "dft", "known_error": "In our tests on 74 crystals, 83 quadrupole couplings of various elements lay typically 10% from the measured ones, and within 25% four times in five, though small ones can be far off."}, "notes": ["The gradients are for atoms at rest. Vzz is the tensor's principal value of largest size. A coupling is the size of eQVzz/h, for the isotope's tabulated quadrupole moment Q (Stone, IAEA, INDC(NDS)-0833, 2021). A site's number counts its element's sites in the structure's order.", "The remaining notes are on the crystal's structure and ground state.", "r²SCAN puts Cu's and Ag's filled d levels too high, so such a compound's gap is typically 0.6 to 1.1 eV too narrow, and can close."], "structure": {"cell": {"a": 5.188, "c": 10.201}, "sites": [["Cu", "2a", 0, 0, 0], ["Cu", "4d", 0, 0.5, 0.25], ["P", "2b", 0, 0, 0.5], ["S", "8i", 0.232, 0.232, 0.3805]], "relaxed_in": "r²SCAN", "starting_structure": "a calculated one from the Open Quantum Materials Database"}, "values": {"sites": {"Cu1": {"Vzz_1e21_V_per_m2": 5.53, "asymmetry": 0.0, "Vzz_axis": "along c", "isotope": "63Cu", "quadrupole_coupling_size_MHz": 29.4, "highest_NQR_line_MHz": 14.7}, "Cu2": {"Vzz_1e21_V_per_m2": -2.06, "asymmetry": 0.0, "Vzz_axis": "along c", "isotope": "63Cu", "quadrupole_coupling_size_MHz": 11.0, "highest_NQR_line_MHz": 5.49}, "P": {"Vzz_1e21_V_per_m2": 0.172, "asymmetry": 0.0}, "S": {"Vzz_1e21_V_per_m2": 17.9, "asymmetry": 0.05, "isotope": "33S", "quadrupole_coupling_size_MHz": 30.0, "highest_NQR_line_MHz": 15.0}}}, "ground_state": {"method": "r²SCAN", "program": "dft", "energy_above_hull_meV_per_atom": 6, "magnetic_order": "none"}, "notes_on_the_results": {"notes": ["By Löwdin's projections, Cu1's d orbitals hold 9.80 electrons, and dxy + dx²−y² − (dxz + dyz)/2 − dz² is +0.03, with z along the axis of Vzz; Cu2's d orbitals hold 9.79 electrons, and dxy + dx²−y² − (dxz + dyz)/2 − dz² is −0.02, with z along the axis of Vzz. These counts move charge from anions to cations, so they compare only between sites with like neighbours, and to about 0.03 electron. A positive imbalance makes Vzz more positive, but uneven p orbitals, which aren't counted, often outweigh it.", "The remaining notes are on the crystal's structure and ground state.", "The crystal lies 6 meV per atom above another structure of this formula, a measured one (COD 8104123) in space group Pmn2_1."]}, "run_times": {"this_property": ["r²SCAN single point with electric field gradients (8 atoms, 245 k-points): 7 s on 4 vCPUs (AMD EPYC).", "r²SCAN single point (8 atoms, 245 k-points): 12 s on 4 vCPUs (AMD EPYC).", "Together these used 76 vCPU-seconds."]}}